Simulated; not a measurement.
{"formula": "Sr3CaMn3TiO12", "space_group": "Pma2", "property": "Bader charges", "method": {"name": "r²SCAN+U (U = 1.7 eV on Mn and 1.4 eV on Ti), with Bader's analysis of the density", "program": "our DFT code", "known_error": "In our tests on over 100 crystals, our DFT code's and VASP's mean charges of an element differed by 0.01 e in the median, and by about 0.3 e at most, in perchlorates, where our DFT code's match a calculation with all the electrons."}, "notes": ["Sites are numbered by element in the order of the structure's list, and are given only where an element's atoms differ by 0.05 e or more.", "A Bader charge is not an oxidation state: in a salt it's usually smaller, and in an alloy it also counts how the atoms share the space.", "Our own script averages the atoms' charges, and gives any maximum of the density on a bond between two like atoms of a non-metal or metalloid to those atoms.", "The remaining notes are on the crystal's structure and ground state.", "In our tests on oxides, the gap in r²SCAN with a U missed measured ones by 0.5 eV on average, and was about as often too wide as too narrow.", "r²SCAN+U can choose the wrong magnetic order, or give one to a crystal that really has none."], "structure": {"cell": {"a": 7.605, "b": 7.594, "c": 7.659}, "sites": [["Sr", "2c", 0.25, 0.2474, 0.0007], ["Sr", "2c", 0.25, 0.2471, 0.4941], ["Sr", "2c", 0.25, 0.7518, 0], ["Ca", "2c", 0.25, 0.7543, 0.492], ["Mn", "2a", 0, 0, 0.2487], ["Mn", "2a", 0, 0, 0.7451], ["Mn", "2b", 0, 0.5, 0.2482], ["Ti", "2b", 0, 0.5, 0.7441], ["O", "2a", 0, 0, 0.4965], ["O", "2a", 0, 0, 0.9983], ["O", "2b", 0, 0.5, 0.0017], ["O", "2b", 0, 0.5, 0.4925], ["O", "2c", 0.25, 0.53, 0.7406], ["O", "2c", 0.25, 0.478, 0.2476], ["O", "2c", 0.25, 0.9642, 0.7392], ["O", "2c", 0.25, 1.0204, 0.2483], ["O", "4d", -0.0285, 0.7549, 0.7475], ["O", "4d", 0.0257, 0.7507, 0.254]], "relaxed_in": "r²SCAN+U (U = 1.7 eV on Mn and 1.4 eV on Ti)", "starting_structure": "a calculated one from the Materials Project"}, "values": {"mean_charges_e": {"Sr": 1.62, "Ca": 1.63, "Mn": 2.02, "Ti": 2.37, "O": -1.24}, "charges_of_unlike_sites_e": {"O1": -1.22, "O2": -1.24, "O3": -1.28, "O4": -1.26, "O5": -1.31, "O6": -1.22, "O7": -1.21, "O8": -1.22, "O9": -1.26, "O10": -1.22}, "mean_basin_volumes_Å3": {"Sr": 14.6, "Ca": 11.6, "Mn": 6.5, "Ti": 6.5, "O": 11.6}}, "ground_state": {"method": "r²SCAN+U", "program": "our DFT code", "energy_above_hull_meV_per_atom": 35, "magnetic_order": "antiferromagnetic"}, "run_times": {"this_property": ["Our DFT code, r²SCAN+U single point with Bader charges (40 atoms, 96 k-points, spin-polarised): 2.1 min on 16 vCPUs (AMD EPYC)."]}}